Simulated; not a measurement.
{"formula": "V2O5", "space_group": "Pbam", "property": "large polarons", "method": {"name": "r²SCAN, by Fröhlich's model and Feynman's solution of it, from the band masses, the Born charges and the vibrations at Γ", "program": "dft", "known_error": "In our tests on six simple semiconductors and halides, the electrons' coupling lay within 20% of the value that follows from measurements in five (listed by Devreese, arXiv:cond-mat/0004497) and was half of it in CuCl (whose measured phonon we took from memory), and holes, edges of d or f bands and compounds of Pb, Bi or Po weren't tested."}, "notes": ["Masses are in electron masses, at the polar phonons' energy from each band edge, and α is the Fröhlich coupling. The model leaves out short-range forces, which can trap a carrier whatever its α.", "Here k is in the reciprocal vectors of the cell that is given.", "The remaining notes are on the crystal's structure and ground state.", "The gap in r²SCAN is typically 20 to 30% too narrow, by our tests."], "caution": "The crystal's structure or ground state is in some doubt; see the notes after the results.", "structure": {"cell": {"a": 4.875, "b": 12.166, "c": 3.222}, "sites": [["V", "4g", 0.1268, 0.1363, 0], ["O", "2a", 0, 0, 0], ["O", "4g", -0.1519, 0.2079, 0], ["O", "4h", 0.2152, 0.6283, 0.5]], "relaxed_in": "r²SCAN", "starting_structure": "a calculated one from the Materials Project"}, "values": {"electron_frohlich_coupling": 2.89, "electron_polaron_binding_meV": 191, "electron_polaron_mass_m_e": 2.2, "hole_frohlich_coupling": null, "hole_polaron_binding_meV": null, "hole_polaron_mass_m_e": null, "mean_longitudinal_polar_phonon_meV": 66}, "ground_state": {"method": "r²SCAN", "program": "dft", "energy_above_hull_meV_per_atom": 62, "magnetic_order": "none"}, "notes_on_the_results": {"notes": ["ε∞ is 5.41 and ε₀ is 46.0, and 1/ε∞ − 1/ε₀, as a mean over directions, is 0.157. The longitudinal polar modes that screen most lie between 18 and 127 meV. One mean stands for them only roughly.", "Electrons, at Γ: the conductivity mass is 1.1, and α uses ⟨√m⟩² = 1.3. Summed over the polar modes, α is 2.89, and with a mean phonon of 63 meV the length √(ħ/2mω) is 6.9 Å. The polaron is bound by 191 meV, and its mass is 2.2. By direction and band, the masses run from about 0.60 to 3.8 or more, so one mass stands for them only roughly.", "Holes, at the zone-boundary point k = (0, 0, 0.5): the conductivity mass is 2.5, and α uses ⟨√m⟩² = 2.9. Summed over the polar modes, α is 4.17, and with a mean phonon of 65 meV the length √(ħ/2mω) is 4.5 Å. The polaron is bound by 290 meV, and its mass is 10. With the band's anisotropy, the coupling is taken to add to the polaron's mass as α = 5.10 would in a round band. By direction and band, the masses run from about 1.2 to 5.9 or more, so one mass stands for them only roughly. So heavy a carrier, with so short a length, may really be a small polaron, which this model doesn't describe. None of these numbers for the holes counts as a value, since in r²SCAN another valley at Γ, or a flat stretch of the band, lies within 0.05 eV of their edge, and the model leaves that out.", "The remaining notes are on the crystal's structure and ground state.", "The crystal's relaxation moved far from the starting structure.", "The crystal lies 62 meV per atom above another structure of this formula, one from our own calculations in space group P4/n.", "Another structure of this formula, a measured one (COD 2020756) in space group Pmmn, lies 50 meV per atom below the crystal."]}, "run_times": {"this_property": ["r²SCAN DFPT Γ-point phonons, permittivity and Born charges with their ground state (14 atoms, 84 k-points, further k-points of its own for the field's response): 18 s on 16 vCPUs (AMD EPYC).", "r²SCAN DFPT Γ-point phonons with their ground state (14 atoms, 308 k-points): 2.0 min on 16 vCPUs (Intel Xeon).", "r²SCAN single point with band energies, 4 runs (14 atoms, 48 k-points): from 10 s (bands at 56 k-points) to 15 s (bands at 4 k-points) on 4 vCPUs (Intel Xeon), summing to 49 s.", "Together these used 40 vCPU-minutes."]}}